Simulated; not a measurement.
{"formula": "YGe3", "space_group": "Cmcm", "property": "a calculation that gave no result", "of": {"calculation": "a search for hops corrected by DFT", "settings": {"ion": "Ge", "by": "vacancy", "directions": 1}}, "method": {"name": "a search for hops corrected by DFT, for the crystal as relaxed in r²SCAN", "program": "UPET 0.3.1, and the DFT code"}, "structure": {"cell": {"a": 4.017, "b": 21.13, "c": 3.896}, "sites": [["Y", "4c", 0, 0.0838, 0.25], ["Ge", "4c", 0, 0.4622, 0.25], ["Ge", "4c", 0, 0.6904, 0.25], ["Ge", "4c", 0, 0.8074, 0.25]], "relaxed_in": "r²SCAN", "starting_structure": "a calculated one from the Materials Project"}, "ground_state": {"method": "r²SCAN", "program": "dft", "energy_above_hull_meV_per_atom": 43, "magnetic_order": "none"}, "notes_on_the_results": {"notes": ["No barrier is given for Ge by vacancies, since one candidate hop's saddle wasn't reached or wasn't sought, and the learned potential's rough energy halfway along it leaves open that this hop gives a lower path. The search ran in the learned potential PET-MAD, in a supercell of 72 atoms that repeats every 11.7 Å, with the crystal's lattice held. The vacancy is neutral, since the crystal is a metal. In PET-MAD the perfect supercell is slightly unstable: relaxed from small random shifts, its atoms end up to 0.13 Å from their sites, and its energy falls by 0.8 meV per atom, or 0.05 eV in all. The hops are those of the distorted supercell, with one of each kind standing for the rest. As the potential relaxes it in this supercell, without DFT, the vacancy is lowest at Ge1. It is 0.01 eV higher at Ge3; 0.09 eV higher when split, with one Ge between two empty sites, Ge2 and Ge3, that lie 2.80 Å apart (that Ge has 3 Ge at 2.50 to 2.71 Å and 1 Y at 3.01 Å); 0.11 eV higher at Ge2; and 0.14 eV higher when split, with one Ge between two empty sites, Ge2 and Ge3, that lie 2.80 Å apart (that Ge has 4 Ge at 2.50 to 2.89 Å and 1 Y at 3.01 Å). In r²SCAN, Ge3 is the lowest, and the split form on Ge2/Ge3 is 0.25 eV higher, Ge2 is 0.26 eV higher, the split form on Ge2/Ge3 is 0.26 eV higher and Ge1 is 0.32 eV higher. Energies are counted from the vacancy's lowest form, and the potential's values, in the same supercell, are in brackets. Those values, all of the potential's other figures below and the lengths of the hops come from structures that the potential relaxed and DFT didn't. The vacancy's hops calculated in r²SCAN are one from Ge3 to the split form on Ge2/Ge3, of 0.94 Å, with its saddle at 0.27 eV (0.18); one from the split form on Ge2/Ge3 to Ge2, of 0.88 Å, at 0.30 eV (0.18); one from the split form on Ge2/Ge3 to the split form on Ge2/Ge3, of 1.05 Å, at 0.31 eV (0.18). The potential's own energies, on structures that it relaxed and DFT didn't, give 0.18 eV in this supercell. Taken as they stand, DFT's give a path in the ac plane at 0.31 eV. That figure fails a check, so it may be far off, and doesn't count as a value. In the supercell the potential has 0.18 eV for the saddle that limits its own easiest path, and on the same structures, with no atom moved, a second potential, PET-OMat, has −0.04 eV."]}, "run_times": {"this_calculation": ["The learned potential PET-MAD, relaxations and nudged elastic bands for a vacancy's hops, then single points of the smaller cell in PET-OMat (71 atoms, at least 16 paths, minima and saddles relaxed again with 287 atoms): 27 min on 16 vCPUs (AMD EPYC).", "The learned potential PET-MAD, finite-difference Hessian to precondition DFT's steps, 8 runs (71 atoms): 59 to 78 s each on 4 vCPUs (AMD EPYC), summing to 9.5 min.", "r²SCAN single point, 24 runs (71 atoms, 36 k-points): 84 s to 2.8 min each on 16 vCPUs (AMD EPYC), summing to 50 min.", "Together these used 21 vCPU-hours."]}}